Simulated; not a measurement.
{"formula": "BaGeO2S", "space_group": "Cmcm", "property": "electric field gradients and quadrupole couplings", "method": {"name": "r²SCAN", "program": "dft", "known_error": "In our tests on 74 crystals, 83 quadrupole couplings of various elements lay typically 10% from the measured ones, and within 25% four times in five, though small ones can be far off."}, "notes": ["The gradients are for atoms at rest. Vzz is the tensor's principal value of largest size. A coupling is the size of eQVzz/h, for the isotope's tabulated quadrupole moment Q (Stone, IAEA, INDC(NDS)-0833, 2021).", "The remaining notes are on the crystal's structure and ground state.", "The gap in r²SCAN is typically 20 to 30% too narrow, by our tests."], "caution": "Some of these results are doubtful; see the notes after them.", "values": {"sites": {"Ba": {"Vzz_1e21_V_per_m2": -5.09, "asymmetry": 0.61, "isotope": "137Ba", "quadrupole_coupling_size_MHz": 29.0, "highest_NQR_line_MHz": 15.4}, "Ge": {"Vzz_1e21_V_per_m2": 3.73, "asymmetry": 0.51, "isotope": "73Ge", "quadrupole_coupling_size_MHz": 17.7, "highest_NQR_line_MHz": 2.88}, "O": {"Vzz_1e21_V_per_m2": -7.56, "asymmetry": 0.83, "Vzz_axis": "at 89° to its shortest bond (to Ge)", "isotope": "17O", "quadrupole_coupling_size_MHz": 4.68, "highest_NQR_line_MHz": 1.27}, "S": {"Vzz_1e21_V_per_m2": 13.4, "asymmetry": 0.1, "isotope": "33S", "quadrupole_coupling_size_MHz": 22.4, "highest_NQR_line_MHz": 11.2}}}, "structure": {"cell": {"a": 6.203, "b": 12.258, "c": 5.311}, "sites": [["Ba", "4c", 0, 0.1393, 0.25], ["Ge", "4c", 0, 0.5364, 0.25], ["O", "8e", 0.3003, 0, 0], ["S", "4c", 0, 0.7179, 0.25]], "relaxed_in": "r²SCAN", "starting_structure": "a calculated one from the Alexandria database"}, "ground_state": {"method": "r²SCAN", "program": "dft", "energy_above_hull_meV_per_atom": 74, "magnetic_order": "none"}, "notes_on_the_results": {"notes": ["By Löwdin's projections, O's p orbital along the axis of Vzz holds 1.81 electrons, and the two across it 1.60 each on average. These counts move charge from anions to cations, so they compare only between sites with like neighbours, and to about 0.03 electron. In our tests such counts followed large changes of a gradient, but not always those of about 10%.", "Where the asymmetry is near 1, Vzz's sign and axis say little."]}, "run_times": {"this_property": ["r²SCAN single point with electric field gradients (10 atoms, 200 k-points): 17 s on 4 vCPUs (AMD EPYC).", "r²SCAN single point (10 atoms, 200 k-points): 13 s on 4 vCPUs (AMD EPYC).", "Together these used 2.0 vCPU-minutes."]}}